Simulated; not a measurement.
{"conductor": "CuAl2 (θ phase)", "grain_boundary": "asymmetric 60° boundary (-3 3 -4)/(0 3 -1)", "series": ["Asymmetric high-angle grain boundaries in CuAl2 (θ phase)"], "method_of_the_energies": "Plane-wave PAW DFT in our DFT code, at 0 K, without vibrations or spin–orbit coupling. The periodic cell has 198 atoms, and two boundaries about 15 Å apart, which an inversion makes alike. r²SCAN relaxed its atoms (to 0.015 eV/Å, on a coarser mesh, and without the program's test for saddles) and its third vector. The energies are single points on a mesh of 108 k-points in the whole zone, in 2 layers along the normal, with a Gaussian smearing of 0.15 eV extrapolated to none, and with the search for lower electronic states on. Those in PBEsol and RPBE are on r²SCAN's structures, scaled evenly to each method's own bulk volume. The plane waves fade out smoothly around 450 eV in r²SCAN, 450 eV in PBEsol and 450 eV in RPBE. The boundary's energy is the excess over the perfect crystal, strained as each grain is, on the same k-points in the plane, so that much of their error cancels.", "method_of_the_resistance": "Landauer transmission at zero bias between two semi-infinite perfect crystals, from plane-wave PAW DFT in our DFT code, in r²SCAN, PBEsol and LAK (the meta-GGA of Lebeda, Aschebrock and Kümmel), all on one structure. The junction's potential comes from a slab of 300 atoms, with about 15 Å or more of each crystal, k-points that span 38 Å or more, a Gaussian smearing of 0.1 eV and no search for lower electronic states. Each crystal's potential comes from a bulk run of its own. The plane waves fade out smoothly around 450 eV in r²SCAN, 360 eV in PBEsol and 570 eV in LAK. The conductance per area, G, is averaged over the electrons' energies at 300 K, with the atoms at rest, and is summed over 62 inequivalent k-points in r²SCAN, on a fixed mesh of 12×10. With G₁ and G₂ the perfect crystals' ballistic conductances, the specific resistance is 1/G − (1/G₁ + 1/G₂)/2, a formula that takes the arriving electrons' directions to be randomised. 1 fΩ m² is 10⁻¹⁵ Ω m². The junction is one boundary of the periodic cell, cut midway to the next on each side, and not relaxed again. The program's second, refined self-consistent run was left out.", "structure_found_by": "Learned potentials only proposed the structures. 4 independent searches, and one more from their best, made 20,016 trials on the learned NEP89 and PET-MAD-XS, many with annealing, that varied the grains' slide and the boundary's number of atoms, and exchanged unlike atoms, at the crystal's own composition. The learned PET-MAD ranked the best, and another learned potential annealed the lowest again. r²SCAN relaxed 10 candidates, and this is the lowest that ended soundly, as the relaxation's mesh ranked them. No larger repeat was tried, and the search kept the boundary to a layer about 10 Å thick.", "tests": "These tests began from our usual meshes, which have a single layer of k-points along the normal. We tested one randomly drawn high-angle boundary in each of nine conductors, in r²SCAN. Grains about 1.7 times as thick changed the energy by at most 3%. Outside MoSi2, they changed the resistance by 4% in Cu and by under 2% in the rest. In six, 18 Å of each crystal in place of 11, and a finer sum over k-points, each changed the resistance by under 1%. MoSi2's changed by 7% with a longer slab and by 2% with a finer sum. Searches twice as long, from other seeds, changed the energy by at most 1.9% for eight boundaries in elemental metals and eight in compounds, but two of their resistances by 5 and 9%. For one boundary each in CoAl, RhAl, IrAl, NiSi and NiSi2, 22 Å of each crystal in place of 15 changed the resistance by at most 0.4%, though a crystal's potential had strayed by up to 0.5 eV. On 15 ordered grain boundaries in 11 conductors, 25 Å of each crystal in the slab changed the resistance by at most 0.5%. As a second code, SIESTA with TBtrans repeated 21 of our smaller general boundaries and faults in PBEsol, on the same structures and by the same formula. Of those, 9 had guests, and all were drawn at random. Our DFT code's whole resistance differed from SIESTA's by a median 0.9%, and by at most 19%.", "lab_check": "We found no usable measurement of the resistance of a boundary or fault in such a compound. On elemental metals' clean boundaries this method missed its lab check, as in earlier studies, since real polycrystals resisted up to several times as much. These energies haven't been compared with measurements.", "geometry": {"chosen": "At random, from the boundaries with unlike planes on the two sides that fit a small periodic cell, are turned by over 15° and lie over 10° from a symmetric one. It stands for a general boundary, but isn't a draw from a real film's.", "lower grain": {"plane": "(-3 3 -4)", "along_x": "[-1 -1 0]"}, "upper grain": {"plane": "(0 3 -1)", "along_x": "[-1 -1 -3]"}, "disorientation_deg": 60, "that_smallest_equivalent_rotation's_axis_from_the_boundary's_normal_deg": 49, "largest_strain_of_either_grain_in_the_plane_percent": 0.85, "r²SCAN_lattice_constants_A": [6.001, 6.001, 4.8]}, "energy_J_m2": {"r²SCAN": 0.29, "PBEsol": 0.3, "RPBE": 0.25}, "resistance": {"r²SCAN": {"specific_resistance_fOhm_m2": 0.541, "conductance_per_fOhm_m2": 0.632, "perfect_crystal's_ballistic_conductance_per_fOhm_m2": {"lower grain": 0.981, "upper grain": 0.941}, "percent_of_channels_reflected": {"lower grain": 35.6, "upper grain": 32.8}, "percent_that_must_reflect_for_want_of_a_channel_at_the_same_wavevector_of_this_cell": {"lower grain": 8.0, "upper grain": 4.0}, "change_in_the_resistance_on_every_other_k_point_percent": 0.0}, "PBEsol": {"specific_resistance_fOhm_m2": 0.48, "conductance_per_fOhm_m2": 0.6748, "perfect_crystal's_ballistic_conductance_per_fOhm_m2": {"lower grain": 1.02, "upper grain": 0.976}, "percent_of_channels_reflected": {"lower grain": 33.9, "upper grain": 30.9}, "percent_that_must_reflect_for_want_of_a_channel_at_the_same_wavevector_of_this_cell": {"lower grain": 8.0, "upper grain": 4.0}, "change_in_the_resistance_on_every_other_k_point_percent": 1.4}, "LAK": {"specific_resistance_fOhm_m2": 0.567, "conductance_per_fOhm_m2": 0.6132, "perfect_crystal's_ballistic_conductance_per_fOhm_m2": {"lower grain": 0.96, "upper grain": 0.921}, "percent_of_channels_reflected": {"lower grain": 36.1, "upper grain": 33.4}, "percent_that_must_reflect_for_want_of_a_channel_at_the_same_wavevector_of_this_cell": {"lower grain": 8.0, "upper grain": 4.0}, "change_in_the_resistance_on_every_other_k_point_percent": -0.5}}, "its_range_across_methods_as_percent_of_their_mean": 16.4, "resistivity_that_one_such_boundary_across_a_line_every_10_nm_would_add_uOhm_cm": {"r²SCAN": 5.41, "PBEsol": 4.8, "LAK": 5.67}, "resistance_over_that_of_a_wall_that_scatters_every_electron_at_random": {"r²SCAN": 0.52, "PBEsol": 0.48, "LAK": 0.53}, "copper_by_the_same_methods": {"of": "the mean of six asymmetric high-angle grain boundaries", "specific_resistance_fOhm_m2": {"r²SCAN": 0.185, "PBEsol": 0.184, "LAK": 0.19}, "this_one's_over_that": {"r²SCAN": 2.9, "PBEsol": 2.6, "LAK": 3.0}}, "another_form_of_this_boundary": {"about": "In r²SCAN, the next form, as the relaxation's mesh ranked them.", "energy_J_m2": 0.3, "specific_resistance_fOhm_m2": 0.562}, "the_boundary": {"about": "In r²SCAN, against the perfect crystal with as many atoms. An atom is disturbed if its dozen or so nearest neighbours lie, as a root mean square, over 0.24 Å from their places on either side, where one of the wrong element counts as missing.", "repeat's_area_A2": 94.0, "excess_volume_A3_per_A2": 0.06, "disturbed_atoms_per_nm2": 38.3, "thickness_of_their_layer_A": 8.4, "change_in_pairs_within_2.96_A_per_nm2": {"Al–Al": 5.3, "Al–Cu": -4.3, "Cu–Cu": 0.0}, "shortest_distances_A": {"Al–Al": {"here": 2.58, "in_the_bulk": 2.7}, "Al–Cu": {"here": 2.42, "in_the_bulk": 2.56}, "Cu–Cu": {"here": 2.39, "in_the_bulk": 2.4}}, "roomiest_hole's_distance_to_its_atoms_A": {"here": 2.26, "in_the_bulk": 1.85}}, "structure": {"repeat_in_the_plane_A": [[8.4222, 0.0, 0.0], [4.2767, 11.166, 0.0]], "lower_crystal": {"fills_the_heights_below_A": -0.207, "vectors_A": [[-8.4222, 0.0, 0.0], [4.1455, -11.166, 0.0], [0.0268, 4.8057, 0.9165]], "atoms_A": [["Cu", 8.456, 5.581, -0.001], ["Cu", 8.466, 7.139, -1.832], ["Al", 5.003, 6.427, 2.293], ["Al", 7.696, 4.739, -2.293], ["Al", 6.343, 4.213, 0.413], ["Al", 6.356, 6.953, -0.413]]}, "atoms_between_A": [["Cu", 8.456, 5.576, -0.012], ["Cu", 4.243, 5.59, 0.012], ["Al", 6.344, 4.22, 0.424], ["Al", 3.497, 7.983, 0.452], ["Al", 9.223, 7.973, 0.457], ["Al", 2.104, 0.588, 0.509], ["Cu", 8.478, 10.384, 0.906], ["Cu", 4.267, 10.379, 0.91], ["Al", 6.364, 9.013, 1.323], ["Al", 7.677, 1.629, 1.367], ["Al", 4.973, 1.618, 1.379], ["Al", 2.132, 5.399, 1.424], ["Cu", 4.232, 4.023, 1.836], ["Cu", 8.443, 4.042, 1.845], ["Al", 2.123, 2.66, 2.231], ["Al", 7.691, 6.435, 2.282], ["Al", 4.996, 6.415, 2.307], ["Al", 10.576, 10.171, 2.309], ["Cu", 8.459, 8.816, 2.728], ["Cu", 4.254, 8.818, 2.738], ["Al", 10.554, 7.469, 3.187], ["Al", 0.76, 0.051, 3.189], ["Al", 3.456, 0.05, 3.212], ["Al", 6.328, 3.846, 3.27], ["Cu", 8.432, 2.466, 3.66], ["Cu", 4.212, 2.46, 3.673], ["Al", 6.312, 1.084, 3.982], ["Al", 9.194, 4.872, 4.132], ["Al", 3.476, 4.867, 4.136], ["Al", 6.35, 8.678, 4.167], ["Cu", 4.239, 7.272, 4.585], ["Cu", 8.426, 7.276, 4.59], ["Al", 11.902, 9.678, 5.024], ["Al", 6.321, 5.909, 5.029], ["Al", 9.199, 9.653, 5.05], ["Al", 2.109, 2.271, 5.053], ["Cu", 8.438, 0.885, 5.453], ["Cu", 4.212, 0.812, 5.508], ["Al", 7.655, 3.292, 5.962], ["Al", 6.328, 10.732, 5.973], ["Al", 4.899, 3.278, 5.983], ["Al", 10.533, 7.079, 5.995], ["Cu", 8.426, 5.666, 6.423], ["Cu", 4.2, 5.694, 6.451], ["Al", 6.354, 0.839, 6.691], ["Al", 7.731, 8.075, 6.863], ["Al", 4.866, 8.062, 6.884], ["Al", 2.107, 4.342, 6.884], ["Cu", 4.153, 10.452, 7.36], ["Cu", 3.084, 2.019, 7.382], ["Al", 10.517, 9.077, 7.796], ["Al", 6.298, 5.494, 7.837], ["Al", 8.384, 10.884, 7.837], ["Cu", 6.273, 9.529, 8.272], ["Cu", 8.435, 4.107, 8.296], ["Cu", 4.197, 4.025, 8.338], ["Al", 6.343, 2.899, 8.609], ["Al", 1.371, 0.804, 8.729], ["Al", 9.101, 6.428, 8.734], ["Al", 3.527, 6.394, 8.761], ["Al", 7.039, 0.454, 9.151], ["Cu", 8.395, 8.778, 9.219], ["Al", 2.063, 3.679, 9.674], ["Al", 6.295, 7.399, 9.681], ["Al", 4.097, 1.77, 9.705], ["Al", 4.215, 9.268, 9.709], ["Cu", 8.31, 2.36, 10.119], ["Cu", 10.505, 7.897, 10.128], ["Al", 7.687, 4.761, 10.589], ["Al", 4.839, 4.695, 10.635], ["Al", 6.918, 10.283, 10.641], ["Al", 9.73, 10.259, 10.682], ["Cu", 1.992, 1.53, 11.092], ["Cu", 4.174, 7.138, 11.096], ["Al", 10.503, 5.718, 11.488], ["Al", 6.226, 2.105, 11.529], ["Al", 8.349, 0.158, 11.544], ["Al", 8.391, 7.672, 11.552], ["Cu", 6.272, 6.3, 11.976], ["Cu", 4.1, 0.747, 12.014], ["Al", 3.452, 3.169, 12.386], ["Al", 5.607, 8.741, 12.413], ["Al", 8.992, 3.084, 12.484], ["Al", 11.154, 8.653, 12.506], ["Cu", 8.368, 5.512, 12.906], ["Cu", 10.472, 11.088, 12.926], ["Al", 6.236, 4.136, 13.33], ["Al", 8.351, 9.713, 13.337], ["Al", 4.152, 6.063, 13.4], ["Al", 1.99, 0.505, 13.429], ["Cu", 2.022, 4.695, 13.831], ["Cu", 4.141, 10.295, 13.852], ["Al", 7.624, 1.563, 14.254], ["Al", 9.771, 7.127, 14.255], ["Al", 6.922, 7.061, 14.326], ["Al", 4.754, 1.485, 14.345], ["Cu", 6.236, 9.483, 14.746], ["Cu", 4.107, 3.91, 14.751], ["Al", 4.122, 8.116, 15.17], ["Al", 1.975, 2.542, 15.189], ["Al", 8.316, 4.477, 15.24], ["Al", 10.445, 10.069, 15.259]], "upper_crystal": {"fills_the_heights_above_A": 15.465, "vectors_A": [[-2.1384, -5.583, 0.0], [6.2838, -5.583, 0.0], [-2.116, 4.0005, 1.8417]], "atoms_A": [["Cu", 2.02, 4.7, 13.834], ["Cu", -0.066, 5.484, 12.912], ["Al", 1.261, 3.966, 17.936], ["Al", 0.607, 3.053, 12.493], ["Al", 1.976, 2.534, 15.176], ["Al", -0.108, 4.485, 15.254]]}}, "run_times": ["r²SCAN relaxation of the bulk, in our DFT code (6 atoms): 52 s on 16 vCPUs (AMD EPYC).", "r²SCAN relaxation of the two strained crystals, in our DFT code (6 atoms): 31 s on one H100.", "search for the boundary's low forms, on the learned potentials NEP89, PET-MAD-XS and PET-MAD, 5 runs: 5,441 to 5,511 s each on 32 vCPUs (AMD EPYC, Intel Xeon).", "anneals by molecular dynamics, and relaxations with a learned potential, and not DFT, 2 runs (198 to 204 atoms): 302 to 359 s each on one shared H100.", "r²SCAN relaxation of a form of the boundary, in our DFT code, 10 runs (198 to 204 atoms): 223 to 663 s each on 32 vCPUs (AMD EPYC, Intel Xeon).", "r²SCAN single points of the grains' perfect crystals, in our DFT code (6 atoms): 28 s on 16 vCPUs (AMD EPYC).", "r²SCAN single point of the bicrystal, in our DFT code, 2 runs (198 to 204 atoms): 80 to 83 s each on one H100.", "r²SCAN single points of the grains' perfect crystals, in our DFT code (6 atoms): 28 s on one H100.", "PBEsol relaxation of the bulk, in our DFT code (6 atoms): 36 s on 16 vCPUs (AMD EPYC).", "PBEsol single point of the bicrystal, in our DFT code (198 atoms): 42 s on one H100.", "PBEsol single points of the grains' perfect crystals, in our DFT code (6 atoms): 15 s on one H100.", "RPBE relaxation of the bulk, in our DFT code (6 atoms): 35 s on 16 vCPUs (AMD EPYC).", "RPBE single point of the bicrystal, in our DFT code (198 atoms): 45 s on one H100.", "RPBE single points of the grains' perfect crystals, in our DFT code (6 atoms): 14 s on one H100.", "r²SCAN transmission in our DFT code, 2 runs (300 to 302 atoms): 115 to 137 s each on one H100.", "PBEsol transmission in our DFT code (300 atoms): 84 s on one H100.", "LAK transmission in our DFT code (300 atoms): 155 s on one H100."]}